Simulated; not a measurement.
{"formula": "ZnIn2Bi", "space_group": "P4/mmm", "property": "orbital make-up of the electronic states", "method": {"name": "r²SCAN+rVV10, with Löwdin's projections of the states", "program": "our DFT code", "known_error": "In our tests on 61 crystals, our DFT code and VASP agreed within 0.05 eV on a centre and 1 point on a share nine times in ten, but another choice of orbitals often changes a share by 10 to 60% of itself, and typically moves a centre by 0.1 eV, or by 0.3 for an early metal's d and 0.7 for a metal's p."}, "notes": ["Our DFT code projects the states on free atoms' orbitals, made orthogonal by Löwdin's method, and our own script averages over energy, so counts and shares are approximate.", "A shell's centre is the mean energy of the middle 80% of its filled states, over all its element's atoms, and its marks are the means around their 10% and 90% points. Its count includes its share of the bonds, so a formally empty shell has one too.", "In our tests against measurement (in arXiv:1505.05245 and arXiv:2007.11150), r²SCAN put the d states of Zn and Cd 1.6 to 3.2 eV too high.", "Energies are from the Fermi level, and states are counted down to −17 eV. A shell may have gaps between its marks, so its centre is a mean and needn't be a level. Weight in a distant band can pull a mark far out, and the centre too.", "Densities of states are of both spins, and are converged to about 5%, except beside narrow peaks and in dips. Those at the Fermi level are averaged over about 0.1 eV, so beside a steep edge they take in its tail.", "The rest of the states lies in shells that aren't named, such as most elements' outer s, or in no orbital, as between the atoms. Most metals' empty p shells aren't projected on, so their neighbours' counts and shares take in part of that weight.", "These states are calculated without spin–orbit coupling, which would split Bi 6p and In 5p."], "values": {"filled_shells": {"Zn 3d": {"electrons_per_atom": 10.0, "centre_eV": -7.59, "lower_mark_eV": -7.8, "upper_mark_eV": -7.4}, "In 5s": {"electrons_per_atom": 1.5, "centre_eV": -4.69, "lower_mark_eV": -8.3, "upper_mark_eV": -1.0}, "In 5p": {"electrons_per_atom": 2.0, "centre_eV": -3.82, "lower_mark_eV": null, "upper_mark_eV": -0.7}, "Bi 6s": {"electrons_per_atom": 1.9, "centre_eV": -10.65, "lower_mark_eV": -12.6, "upper_mark_eV": -4.3}, "Bi 6p": {"electrons_per_atom": 3.0, "centre_eV": -2.89, "lower_mark_eV": -7.1, "upper_mark_eV": -0.6}}, "states_at_the_fermi_level_per_eV_per_atom": 0.36, "mean_states_per_eV_per_atom_in_ranges_from_the_fermi_level": {"−1.5 to 0 eV": 0.43, "−0.3 to 0 eV": 0.39, "0 to 0.3 eV": 0.38, "0 to 1.5 eV": 0.47}, "shares_at_the_fermi_level_percent": {"In 5p": 38, "Bi 6p": 28, "In 5s": 15, "Bi 6s": 3, "the rest": 15}, "states_at_the_fermi_level_per_eV_per_atom_of_its_element": {"Zn 3d": 0.005, "In 5s": 0.11, "In 5p": 0.28, "Bi 6s": 0.041, "Bi 6p": 0.41}}, "structure": {"cell": {"a": 3.374, "c": 8.61}, "sites": [["Zn", "1a", 0, 0, 0], ["In", "2h", 0.5, 0.5, 0.2095], ["Bi", "1b", 0, 0, 0.5]], "relaxed_in": "r²SCAN+rVV10", "starting_structure": "a calculated one from the Alexandria database"}, "ground_state": {"method": "r²SCAN+rVV10", "program": "our DFT code", "energy_above_hull_meV_per_atom": 139, "magnetic_order": "none"}, "notes_on_the_results": {"notes": ["Part of In 5p lies far down, among the s bands, which pull its lower mark down to −9.3 eV, so that isn't given as a value.", "Within 1.5 eV of the Fermi level the density of states, per eV and atom and averaged over about 0.1 eV, is highest (0.54) at +1.00 eV. Within 1.5 eV of the Fermi level it is lowest (0.36) at the Fermi level."]}, "run_times": {"this_property": ["Our DFT code, r²SCAN+rVV10 single point with density of states (4 atoms, 484 k-points, 2,888-point k-mesh for the density of states): 17 s on 4 vCPUs (AMD EPYC)."]}}